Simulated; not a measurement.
{"step": "RuO4* → RuO3* + O*", "covered_by": "CO*, 8 in the cell, or 7.9 a nm²", "face": "Ru(0001)", "about": "Part of a network of reactions for the thermal atomic layer deposition of Ru on itself. The slab was cut from the crystal at rev-vdW-DF2's lattice (a = 2.711, c = 4.276 Å), and is 6.4 Å thick, with its lowest 50% of atoms held. In rev-vdW-DF2's tests of this slab with Cl, CO and an adatom, a finer k-mesh than the energies' moved an energy of adsorption by up to 0.01 eV (0.5%), a wider cell (where the site was the same) by 0.01 eV (0.6%), and more held layers by 0.07 eV (3.3%), where the percentages are of those energies' mean size.", "method": "Plane-wave PAW DFT in our DFT code. rev-vdW-DF2 made the structures and vibrations, from starts that learned potentials proposed, and r²SCAN+rVV10, optB88-vdW and RPBE are single points on those structures. optB88-vdW is close kin to rev-vdW-DF2, so their agreement shows little. RPBE has no dispersion, so it binds large fragments too weakly, to the slab and to each other. A star marks what is adsorbed. Energies are electronic, with no zero-point energy unless they say so. PET-MAD ran with D3 dispersion. The slab is Ru64, with its lowest 32 atoms held, in a cell of 1.02 nm² by 22.5 Å, with a dipole correction. Its k-mesh is 2×2 shifted for structures and 3×3 shifted for energies, which are extrapolated from a Gaussian smearing of 0.2 eV. Each energy had a search for lower electronic states. rev-vdW-DF2's also tested for a magnet, and the other methods have spin only where it found one. In a bond or a structure the slab's atoms are marked (s) and the layer's (l), and z is from the slab's highest atom under the layer alone. Atoms count as bonded within 1.22 times the sum of their covalent radii plus 0.1 Å, and hollows of different stacking aren't told apart. Wavenumbers are with the slab held still, so by the reduced mass the stretch of a bond to one of its atoms is too low, by up to about half where that atom is much the lighter. The layer is held still too, so the stretch of a heavy atom's bond to one of its light atoms can be several times too low. The layer's copies are spectators, and whatever the equation names is added to them. Every structure has that same count, which stay whole on the slab but are arranged anew, and its energy is taken against the layer alone, as its own search arranged it, which needn't be the lowest way. What is added can squeeze the spectators into the rest of a small cell, which can cost more than on a wide face at this coverage. Only a metal atom that is added, bare or in a complex, may bond to spectators, and not if one of its ligands is their like. Any other bond to one counts as another species, and so as another step. Whether such a layer would form, or last at a process's temperature, isn't tested here. Each reactant and product is at its lowest found, in a cell of its own with the whole layer. But RuO4* was sought by landing the free molecule, so a lower form may lie behind a barrier. A path may pass through such a form, and the values still count from the given one.", "the_layer_alone_in_rev-vdW-DF2": {"copies_by_their_bonds": {"C to 1 Ru": 8}}, "search": "The learned potential PET-MAD began 18 scans and 40 guesses with the bonds half made, tried tops in 80 further arrangements of the spectators, and refined the lowest. DFT tried 3 of its lowest paths, and a lower one may exist. Moves between sites, of the spectators too, are taken to be faster than the step.", "known_errors": ["Against 15 barriers of small molecules on Ru, Rh, Ir and NiAl, derived from measurements (three are those of functionals that match molecular beams, one of them RPBE), the mean absolute error was 0.41 eV (46% of the mean size) in rev-vdW-DF2, 0.50 (55%) in r²SCAN+rVV10, 0.35 (39%) in optB88-vdW and 0.16 (18%) in RPBE. On average rev-vdW-DF2 put the 7 from the gas 0.56 eV (77%) too low, the 5 splittings on the surface 0.29 eV (31%) too low and the 3 recombinations 0.28 eV (22%) too high. In rev-vdW-DF2, 29 differences between them of over 0.2 eV (0.87 on average) were 58% off, and 86% had the right sign. So rev-vdW-DF2 missed our pass mark (0.2 eV and 25%, with differences under 50% off and 85% right in sign). RPBE met it. Trends between faces are barely tested. No measured case had a halogen, a precursor or a large ligand, or was on Mo or a silicide.", "In all 26 whole reactions that were checked against tabulated enthalpies (of metal halides, carbonyls and RuO₄), all four methods put the way from the gaseous precursor to the film too far uphill, by a mean 1.6 to 1.9 eV a molecule (47% to 57% of the mean size). Their spread doesn't show this error, and how it's shared among the steps is unknown.", "That check is of clean faces. Among spectators only two values were checked, water's binding among O on Ru and CO's barrier to burning among O on Rh (with 0.44 of a layer, against the measured 0.5), and the mean absolute error was 0.18 eV (20% of the mean size) in rev-vdW-DF2, 0.33 (37%) in r²SCAN+rVV10, 0.18 (21%) in optB88-vdW and 0.27 (30%) in RPBE. These are too few for a pass.", "A lower arrangement may exist. A fragment that is no step's reactant has seldom had such a start.", "Of 161 random states and tops on covered faces, a search twice as long from another seed found one lower by over 0.1 eV for 29 (18%), by 1.12 eV at most, and only a higher one for 25. It found one for 1 of the 2 that had none.", "In 14 random cases with no spin in the narrower cells, VASP's r²SCAN+rVV10 gave the saddles' heights over their two ends within 0.008 eV of this program's on average (1.0% of their mean size), and 0.04 eV at worst."], "outcome": "The top is a saddle that was converged on DFT's forces, with a negative curvature along its mode. DFT relaxations from its two sides gave the structures before and after it. Those could stop at 0.05 eV/Å, so either may be a shelf and no true minimum.", "top_above_the_reactants_eV": {"covered": {"rev-vdW-DF2": -0.04, "r²SCAN+rVV10": -0.02, "optB88-vdW": -0.11, "RPBE": -0.09, "range": "0.09 eV, of values near zero (0.09 eV without RPBE)"}, "clean": {"rev-vdW-DF2": 0.13, "r²SCAN+rVV10": 0.08, "optB88-vdW": 0.14, "RPBE": 0.22}}, "top_above_the_free_molecule_eV": {"covered": {"rev-vdW-DF2": -3.63, "r²SCAN+rVV10": -4.24, "optB88-vdW": -3.42, "RPBE": -0.42, "range": "3.82 eV, 130% of their mean size (0.82 eV without RPBE)", "signs": "agree"}, "clean": {"rev-vdW-DF2": -4.57, "r²SCAN+rVV10": -5.36, "optB88-vdW": -4.55, "RPBE": -2.63}}, "top_above_the_products_eV": {"covered": {"rev-vdW-DF2": 1.05, "r²SCAN+rVV10": 1.05, "optB88-vdW": 0.9}, "clean": {"rev-vdW-DF2": 1.34, "r²SCAN+rVV10": 1.43, "optB88-vdW": 1.34, "RPBE": 1.57}}, "reaction_energy_eV": {"covered": {"rev-vdW-DF2": -1.09, "r²SCAN+rVV10": -1.07, "optB88-vdW": -1.01, "signs": "agree"}, "clean": {"rev-vdW-DF2": -1.22, "r²SCAN+rVV10": -1.35, "optB88-vdW": -1.2, "RPBE": -1.35}}, "rise_of_the_top_from_the_clean_face_eV": {"rev-vdW-DF2": 0.94, "r²SCAN+rVV10": 1.12, "optB88-vdW": 1.13, "RPBE": 2.21, "range": "1.27 eV, 94% of their mean size (0.19 eV without RPBE)", "signs": "agree"}, "entrance": "PET-MAD pressed the molecule through the layer onto the slab and lifted it off in several ways, and DFT relaxed only the highest point of the lowest one or two, with the height of its centre held and springs that keep its bonds from stretching far, which can raise it. A point whose layer then moved by over 0.8 Å is passed over, so the easiest way in may be lower. It lay 5.1 Å from the slab, and at -0.14 eV against the free molecule in rev-vdW-DF2. So no clear barrier over the gas was seen, but the potential may hide one further in.", "rates": {"about": "By transition-state theory, at kT/h over the highest in free energy of the top and the two sides, with no tunnelling, diffusion or count of equivalent paths. Where two fragments meet, a constant is per site, and is to be multiplied by both coverages. The adsorbate's atoms vibrate harmonically on a rigid slab, with imaginary modes and those under 50 cm⁻¹ raised to that, which understates the entropy of what is loosely bound. They leave out the layer's own vibrations and the entropy of its arrangements.", "°C": [200, 300, 400], "forward": {"rev-vdW-DF2_zero_point_change_to_the_top_eV": -0.02, "rev-vdW-DF2_prefactor_over_the_top_at_300_°C_per_s": "2.5e+12", "log10_rate_constant_per_s": {"rev-vdW-DF2": [13.0, 12.9, 12.8], "r²SCAN+rVV10": [12.7, 12.7, 12.7], "optB88-vdW": [13.0, 13.1, 13.1], "RPBE": [13.0, 13.1, 13.1], "range": [0.3, 0.4, 0.4], "range_without_RPBE": [0.3, 0.4, 0.4]}}, "backward": {"rev-vdW-DF2_zero_point_change_to_the_top_eV": -0.04, "rev-vdW-DF2_prefactor_over_the_top_at_300_°C_per_s": "5.7e+12", "log10_rate_constant_per_s": {"rev-vdW-DF2": [2.0, 3.9, 5.3], "r²SCAN+rVV10": [2.0, 3.9, 5.3], "optB88-vdW": [2.8, 4.8, 6.2], "RPBE": [4.5, 6.2, 7.3], "range": [2.5, 2.3, 2.0], "range_without_RPBE": [0.8, 0.9, 0.9]}}, "from_the_gas": {"about": "Of an ideal gas that is trapped at every collision, and then either leaves or takes this step, on 15 sites a nm². It assumes a free way to where the path begins, which may be a ready hole in the layer, so the real chance may be orders of magnitude lower.", "collisions_per_site_and_s_at_10_Pa": [6300.0, 5700.0, 5300.0], "log10_chance_per_collision_if_the_way_in_is_free": {"rev-vdW-DF2": [0.0, 0.0, 0.0], "r²SCAN+rVV10": [0.0, 0.0, 0.0], "optB88-vdW": [0.0, 0.0, 0.0], "RPBE": [-1.1, -1.5, -1.8], "range": [1.1, 1.5, 1.8], "range_without_RPBE": [0.0, 0.0, 0.0]}}}, "in_rev-vdW-DF2": {"apart": {"RuO4*": "Ru to 3 Ru; O to 3 Ru (×2); O to 1 Ru (×2)", "RuO3*": "Ru to 3 Ru; O to 1 Ru (×3)", "O*": "O to 3 Ru"}, "along_the_path": {"before": {"eV_against_the_top_on_the_structures_mesh": -0.01, "parting_Ru1–O3_Å": 2.12, "bonded": "Ru to 3 Ru; O to 2 Ru (×3); O to 1 Ru"}, "top": {"eV_against_the_top_on_the_structures_mesh": 0.0, "parting_Ru1–O3_Å": 2.28, "bonded": "Ru to 3 Ru; O to 2 Ru (×3); O to 1 Ru"}, "after": {"eV_against_the_top_on_the_structures_mesh": -0.48, "parting_Ru1–O3_Å": 3.2, "bonded": "Ru to 3 Ru; O to 2 Ru (×2); O to 3 Ru; O to 1 Ru"}}, "at_the_top": {"bonds_to_the_slab_Å": {"Ru1–Ru(s)": [2.52, 2.54, 2.54], "O2–Ru(s)": [2.07, 2.08], "O3–Ru(s)": [1.98, 2.04], "O4–Ru(s)": [1.95], "O5–Ru(s)": [1.97, 2.19]}, "own_bonds_Å": {"Ru1–O2": 2.01, "Ru1–O3": 2.28, "Ru1–O4": 1.85, "Ru1–O5": 2.0}, "bader_charge_e": -2.08, "bader_charges_e": {"Ru1": 1.13, "O3": -0.82, "O4": -0.73, "O5": -0.81}, "work_function_eV": {"the_layer_alone": 6.34, "with_it": 6.54}, "wavenumbers_cm-1": "81i 131 151 211 232 268 272 352 374 387 424 482 516 520 650", "to_the_nearest_spectators_Å": ["O2–C(l) 2.66", "O4–C(l) 2.92", "O4–C(l) 3.03"], "structure_Å": "Ru1 0.00 0.00 1.85; O2 -1.94 -0.47 1.59; O3 -0.98 2.03 1.48; O4 1.57 0.98 1.89; O5 1.06 -1.67 1.55; Ru(s) 0.03 -1.60 -0.12; Ru(s) -1.55 0.83 0.01; Ru(s) 1.41 0.87 -0.05; Ru(s) -2.74 -1.50 -0.01; Ru(s) -0.10 3.12 -0.01; Ru(s) 2.62 -1.54 0.02; C(l) -4.23 0.86 1.83; C(l) 3.95 2.63 1.53; C(l) 1.44 3.97 1.44"}}, "notes": ["On the clean face, the saddle's mode hardly changes the reacting Ru–O distance, so it's mainly another motion, such as a turn, a slide or an approach to the slab.", "Where a top lies below the reactants or the products, the barrier is only the rise to the higher of those."], "doubts": ["Some of these results are doubtful; see the notes after them."], "notes_on_the_results": {"doubts": ["In rev-vdW-DF2 3 of 5 starts of RuO4* didn't stay as they were. The lowest of those became RuO3* + O*, 0.47 eV below the given state, which may be short-lived.", "On PET-MAD 7 of 56 starts of RuO4* broke up, so it may split where it reaches the slab, as most of those starts put it in a ready hole in the layer. Its state is only the lowest that stayed whole.", "In RuO4* one Ru–O bond is 2.35 Å, against another's 1.80, so that ligand has nearly left.", "In rev-vdW-DF2 3 of 5 starts of RuO4* on the clean face didn't stay as they were. The lowest of those became RuO2* + 2 O*, 0.89 eV below the given state, which may be short-lived.", "On PET-MAD 25 of 64 starts of RuO4* on the clean face broke up, so it may split as it lands. Its state is only the lowest that stayed whole.", "In RuO4* on the clean face one Ru–O bond is 2.38 Å, against another's 1.83, so that ligand has nearly left.", "In RuO4* on the clean face one Ru–O bond is 2.37 Å, against another's 1.83, so that ligand has nearly left."]}, "run_times": ["a search for a fragment's layers with the learned potential PET-MAD (104 atoms): 2,716 s on 16 vCPUs (AMD EPYC).", "anneals by molecular dynamics, and relaxations with a learned potential, and not DFT (80 atoms): 136 s on one shared H100.", "relaxations with a learned potential, and not DFT (80 atoms): 2 s on one shared H100.", "rev-vdW-DF2 relaxation of a slab in our DFT code, 4 runs (80 atoms): 74 to 128 s each on 16 vCPUs (AMD EPYC).", "rev-vdW-DF2 single point on a slab in our DFT code, with a search for lower electronic states, 3 runs (80 to 85 atoms): 24 to 333 s each on 16 vCPUs (AMD EPYC).", "a search for a fragment's poses with the learned potential PET-MAD (69 atoms): 310 s on 16 vCPUs (AMD EPYC).", "a search for a step's saddles with the learned potential PET-MAD, 2 runs (69 to 85 atoms): 649 to 990 s each on 16 vCPUs (AMD EPYC).", "a search for a fragment's poses among spectators with the learned potential PET-MAD (85 atoms): 543 s on 16 vCPUs (Intel Xeon).", "rev-vdW-DF2 search for a saddle and its ends in our DFT code, with the learned potential PET-MAD choosing the steps (85 atoms): 2,827 s on 16 vCPUs (Intel Xeon).", "r²SCAN+rVV10 single point on a slab in our DFT code, with a search for lower electronic states, 2 runs (80 to 85 atoms): 116 to 232 s each on 16 vCPUs (AMD EPYC, Intel Xeon).", "optB88-vdW single point on a slab in our DFT code, with a search for lower electronic states, 2 runs (80 to 85 atoms): 41 to 112 s each on 16 vCPUs (AMD EPYC, Intel Xeon).", "RPBE single point on a slab in our DFT code, with a search for lower electronic states, 2 runs (80 to 85 atoms): 36 to 65 s each on 16 vCPUs (AMD EPYC).", "rev-vdW-DF2 force constants of an adsorbate by finite differences in our DFT code (85 atoms): 432 s on 16 vCPUs (AMD EPYC)."]}